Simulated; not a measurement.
{"formula": "Fe2Rh", "space_group": "P-3m1", "property": "optical response and colour of a metal", "method": {"name": "r²SCAN", "program": "dft", "known_error": "In our tests on 21 metals, its reflectance near 633 nm missed the measured one by 4 percentage points in the median, but by 19 to 28 in copper, TiN and AuAl₂, and in an earlier test by 38 in VN."}, "notes": ["The spectrum is that of independent particles, without local fields or spin–orbit coupling. The free electrons' damping isn't calculated, but taken as 0.1 eV. The transitions between bands are smeared by 0.1 eV, and their lifetimes, which would smooth peaks and dips, are left out.", "A reflectance is a flat surface's at normal incidence, and the colour is that of its mirror reflection in daylight. They and ε are means over polarisations. The film is free-standing and has that mean ε, and the sunlight is AM1.5G. The sphere is far smaller than the wavelength, and a value for a range is a mean over photon energy. The dip is the lowest clear local minimum from 390 to 750 nm, and its place is only rough.", "These are the figures of the magnetic order that is given, and can change much with that order. The plasma energy and colour can be far off if the moments are false.", "The lowest plasmon is taken as the first energy at which ε₁ rises through zero with an ε₂ under 2, or under 5 if that zero is sharp.", "The remaining notes are on the crystal's structure and ground state.", "r²SCAN puts the magnetic metals Cr, Fe and Co too low in energy beside many of their compounds, so one that has been made can seem unstable, most of all where that element is among its competing phases.", "r²SCAN can give a metal moments that are too large, or that the real one lacks, and can choose the wrong order."], "caution": "The crystal's structure or ground state is in some doubt; see the notes after the results.", "structure": {"cell": {"a": 4.173, "c": 5.125}, "sites": [["Fe", "1a", 0, 0, 0], ["Fe", "1b", 0, 0, 0.5], ["Fe", "2d", "1/3", "2/3", 0.1588], ["Rh", "2d", "1/3", "2/3", 0.6668]], "relaxed_in": "r²SCAN", "starting_structure": "a calculated one from the Alexandria database"}, "values": {"unscreened_plasma_energy_of_free_electrons_eV": 4.64, "least_unscreened_plasma_energy_over_polarisations_eV": 4.51, "polarisation_of_plasmon_and_onset": "none, as they are those of the mean ε", "lowest_plasmon_eV": null, "interband_onset_eV": null, "reflectance_percent": {"450 nm": 55, "550 nm": 54, "633 nm": 59, "650 nm": 58}, "permittivity_at_633_nm": {"ε1": -2.0, "ε2": 25}, "dip_in_reflectance": {"wavelength_nm": 510, "reflectance_percent": 53}, "interband_ε2": {"0.5 eV": 50, "0.75 eV": 63, "1 eV": 42, "1.25 eV": 35, "1.5 eV": 30, "2 eV": 24, "3 eV": 22, "5 eV": 7.0}, "plasmonic_quality_−ε1/ε2_at_633_nm": 0.08, "colour_CIELAB": {"L*": 79, "a*": 4, "b*": 0, "C*": 4}, "sunlight_absorbed_by_an_opaque_piece_percent": 39, "daylight_through_a_10_nm_film_percent": 21, "width_of_hyperbolic_range_eV": 0.0, "absorption_of_a_small_sphere_in_water_um2_per_um3": {"400 to 700 nm": 12, "700 to 1350 nm": 4.3}, "mean_interband_ε2_from_800_to_2500_nm": 44}, "ground_state": {"method": "r²SCAN", "program": "dft", "energy_above_hull_meV_per_atom": 2, "magnetic_order": "ferromagnetic"}, "notes_on_the_results": {"notes": ["The free electrons' plasma energy is 4.64 eV (4.5 across c and 4.9 along c). The mean ε₁ first rises through zero at 2.23 eV, but with an ε₂ of 20 that is too damped to count as a plasmon. The mean ε has no plasmon up to 24 eV.", "Up to 8 eV, the mean ε₂ of the transitions between bands has local peaks of 64 at 0.7 eV and 3.6 at 7.7 eV. It is already over 1 at 0.3 eV, the lowest energy that is looked at, so no onset is given.", "At 633 nm, by axis, ε is −3.1 + 25i across c and 0.39 + 24i along c. Depending on the polarisation, it reflects 60% across c and 56% along c, a contrast of 3 points by the unrounded values.", "The absorption of a small sphere of it in water has no strong, clear peak between 0.5 and 5 eV, but rises to 75 μm² per μm³ by 5 eV. The sphere's plasmon needs ε₁ near −3.5 and a small ε₂.", "From 1.89 eV to 2.01 eV, ε₁ is negative for one polarisation and positive for another, and that is the widest of several such stretches. But to count as hyperbolic it has to be larger in size than ε₂ in both, and no such range is 0.05 eV wide. Within that stretch it comes nearest at 1.96 eV, where ε is −3.1 + 25i across c and 0.40 + 24i along c.", "The remaining notes are on the crystal's structure and ground state.", "The ground state leaves out spin–orbit coupling, which is strong on Rh, and can change or remove the moments, and with them the order and any gap."]}, "run_times": {"this_property": ["r²SCAN single point with independent-particle optics (6 atoms, 1,152 k-points, 113 bands, k·p interpolation between the k-points, spin-polarised): 2.4 min on 4 vCPUs (Intel Xeon)."]}}